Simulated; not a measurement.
{"series": "on α-cristobalite SiO₂(101) with 4.9 single silanols per nm²: first M(iPr-amd)₂ binds at O–H and loses iPr-amd as HiPr-amd; and in this step H₂O replaces the grafted group's iPr-amd with OH, releasing HiPr-amd, helped by one H₂O from the gas, which passes the proton on", "what_changes": "the central atom M", "about": "These values are gathered from the members' own records, and the series may have further members that aren't given here. A pair of members is compared in the methods that have both. The methods disagree on it if two put it in opposite orders, each by more than any stated margin, and it's otherwise too close to tell if one is within that margin. Signs are counted likewise. A percentage is null where the mean size is within the margin. Agreement between methods doesn't show that they're right.", "quantities": [{"quantity": "the barrier from the lowest earlier minimum on the surface to the saddle, in eV", "methods_and_checks": ["Plane-wave PAW DFT on slabs in the DFT code, with no zero-point terms. A learned potential proposed the structures, r²SCAN+rVV10 converged them, and any other method is a single point on those. This sort of step missed our check against measurements. Against 4 measured apparent activation energies, of silanes with silica's OH and of water with Al–CH₃, with zero-point terms added, r²SCAN+rVV10 was off by 0.27 eV on average (31% of their mean size), and too low in 2. On the same structures the error was 0.26 eV (30%) in HSE06-D3(BJ), 0.28 eV (33%) in rev-vdW-DF2, 0.48 eV (56%) in RPBE. Of 5 differences over 0.3 eV between those cases, r²SCAN+rVV10 had the right sign in 3, and was off by 0.45 eV (55%) on average. One reference was measured in supercritical CO₂, and one is our slope through two measured rates. No barrier of a metal precursor, or on a nitride, was checked. As a rough test of energies, one molecule's ligand exchanges in r²SCAN+rVV10 released this share of a whole cycle's measured heat, which includes the film's condensation: 72% for Al₂O₃. RPBE has no dispersion term, so can put a state that dispersion binds, as it does a large adsorbed molecule, far too high. The methods' agreement is therefore also counted without it."], "members": [{"member": "Co", "note": "Its own record lists a doubt. Its path was built on a form of the surface that lies above the prepared one, by 0.40 eV in r²SCAN+rVV10.", "r²SCAN+rVV10": 0.26, "HSE06-D3(BJ)": 0.32, "rev-vdW-DF2": 0.2, "RPBE": 0.29, "ωB97M-V": 0.43}, {"member": "Fe", "r²SCAN+rVV10": 0.28, "HSE06-D3(BJ)": 0.34, "rev-vdW-DF2": 0.22, "RPBE": 0.24, "ωB97M-V": 0.42}, {"member": "Mn", "note": "Its own record lists a doubt.", "r²SCAN+rVV10": 0.36, "HSE06-D3(BJ)": 0.4, "rev-vdW-DF2": 0.32, "RPBE": 0.27, "ωB97M-V": 0.49}, {"member": "Ni", "note": "Its own record lists a doubt. ", "r²SCAN+rVV10": 0.74, "HSE06-D3(BJ)": 0.57, "rev-vdW-DF2": 1.27, "RPBE": 0.53, "ωB97M-V": 0.71}], "agreement": {"margin": 0.03, "all methods but RPBE": {"on_each_member's_sign": {"agree": 4, "disagree": 0}, "on_each_pair's_order": {"agree": 5, "disagree": 0, "too_close_to_tell": 1}}, "all methods": {"on_each_member's_sign": {"agree": 4, "disagree": 0}, "on_each_pair's_order": {"agree": 3, "disagree": 0, "too_close_to_tell": 3}}, "HSE06-D3(BJ) against r²SCAN+rVV10": {"on_each_member's_sign": {"agree": 4, "disagree": 0}, "on_each_pair's_order": {"agree": 5, "disagree": 0, "too_close_to_tell": 1}, "mean_difference": -0.0025, "mean_absolute_difference_as_percent_of_the_mean_size": 20.1, "mean_absolute_difference_in_changes_between_members_as_percent_of_their_mean_size": 46.7}, "rev-vdW-DF2 against r²SCAN+rVV10": {"on_each_member's_sign": {"agree": 4, "disagree": 0}, "on_each_pair's_order": {"agree": 5, "disagree": 0, "too_close_to_tell": 1}, "mean_difference": 0.0925, "mean_absolute_difference_as_percent_of_the_mean_size": 42.1, "mean_absolute_difference_in_changes_between_members_as_percent_of_their_mean_size": 117.8}, "ωB97M-V against r²SCAN+rVV10": {"on_each_member's_sign": {"agree": 4, "disagree": 0}, "on_each_pair's_order": {"agree": 5, "disagree": 0, "too_close_to_tell": 1}, "mean_difference": 0.102, "mean_absolute_difference_as_percent_of_the_mean_size": 28.7, "mean_absolute_difference_in_changes_between_members_as_percent_of_their_mean_size": 40.1}, "RPBE against r²SCAN+rVV10": {"on_each_member's_sign": {"agree": 4, "disagree": 0}, "on_each_pair's_order": {"agree": 3, "disagree": 0, "too_close_to_tell": 3}, "mean_difference": -0.0775, "mean_absolute_difference_as_percent_of_the_mean_size": 22.6, "mean_absolute_difference_in_changes_between_members_as_percent_of_their_mean_size": 50.7}}}, {"quantity": "the largest rise on the whole way from the reactants to the products, any desorption included, in eV", "methods_and_checks": ["Plane-wave PAW DFT on slabs in the DFT code, with no zero-point terms. A learned potential proposed the structures, r²SCAN+rVV10 converged them, and any other method is a single point on those. This sort of step missed our check against measurements. Against 4 measured apparent activation energies, of silanes with silica's OH and of water with Al–CH₃, with zero-point terms added, r²SCAN+rVV10 was off by 0.27 eV on average (31% of their mean size), and too low in 2. On the same structures the error was 0.26 eV (30%) in HSE06-D3(BJ), 0.28 eV (33%) in rev-vdW-DF2, 0.48 eV (56%) in RPBE. Of 5 differences over 0.3 eV between those cases, r²SCAN+rVV10 had the right sign in 3, and was off by 0.45 eV (55%) on average. One reference was measured in supercritical CO₂, and one is our slope through two measured rates. No barrier of a metal precursor, or on a nitride, was checked. As a rough test of energies, one molecule's ligand exchanges in r²SCAN+rVV10 released this share of a whole cycle's measured heat, which includes the film's condensation: 72% for Al₂O₃. RPBE has no dispersion term, so can put a state that dispersion binds, as it does a large adsorbed molecule, far too high. The methods' agreement is therefore also counted without it."], "members": [{"member": "Co", "note": "Its own record lists a doubt. Its path was built on a form of the surface that lies above the prepared one, by 0.40 eV in r²SCAN+rVV10.", "r²SCAN+rVV10": 2.4, "HSE06-D3(BJ)": 2.35, "rev-vdW-DF2": 2.0, "RPBE": 0.54, "ωB97M-V": 2.44}, {"member": "Fe", "r²SCAN+rVV10": 2.14, "HSE06-D3(BJ)": 2.16, "rev-vdW-DF2": 1.91, "RPBE": 0.48, "ωB97M-V": 2.19}, {"member": "Mn", "note": "Its own record lists a doubt.", "r²SCAN+rVV10": 2.2, "HSE06-D3(BJ)": 2.19, "rev-vdW-DF2": 1.88, "RPBE": 0.48, "ωB97M-V": 2.25}, {"member": "Ni", "note": "Its own record lists a doubt. ", "r²SCAN+rVV10": 2.46, "HSE06-D3(BJ)": 2.14, "rev-vdW-DF2": 2.64, "RPBE": 0.71, "ωB97M-V": 2.21}], "agreement": {"margin": 0.03, "all methods but RPBE": {"on_each_member's_sign": {"agree": 4, "disagree": 0}, "on_each_pair's_order": {"agree": 2, "disagree": 2, "too_close_to_tell": 2}}, "all methods": {"on_each_member's_sign": {"agree": 4, "disagree": 0}, "on_each_pair's_order": {"agree": 2, "disagree": 2, "too_close_to_tell": 2}}, "HSE06-D3(BJ) against r²SCAN+rVV10": {"on_each_member's_sign": {"agree": 4, "disagree": 0}, "on_each_pair's_order": {"agree": 2, "disagree": 2, "too_close_to_tell": 2}, "mean_difference": -0.09, "mean_absolute_difference_as_percent_of_the_mean_size": 4.3, "mean_absolute_difference_in_changes_between_members_as_percent_of_their_mean_size": 91.4}, "rev-vdW-DF2 against r²SCAN+rVV10": {"on_each_member's_sign": {"agree": 4, "disagree": 0}, "on_each_pair's_order": {"agree": 5, "disagree": 0, "too_close_to_tell": 1}, "mean_difference": -0.193, "mean_absolute_difference_as_percent_of_the_mean_size": 12.3, "mean_absolute_difference_in_changes_between_members_as_percent_of_their_mean_size": 157.8}, "ωB97M-V against r²SCAN+rVV10": {"on_each_member's_sign": {"agree": 4, "disagree": 0}, "on_each_pair's_order": {"agree": 3, "disagree": 2, "too_close_to_tell": 1}, "mean_difference": -0.0275, "mean_absolute_difference_as_percent_of_the_mean_size": 4.2, "mean_absolute_difference_in_changes_between_members_as_percent_of_their_mean_size": 78.4}, "RPBE against r²SCAN+rVV10": {"on_each_member's_sign": {"agree": 4, "disagree": 0}, "on_each_pair's_order": {"agree": 5, "disagree": 0, "too_close_to_tell": 1}, "mean_difference": -1.75, "mean_absolute_difference_as_percent_of_the_mean_size": 76.0, "mean_absolute_difference_in_changes_between_members_as_percent_of_their_mean_size": 54.3}}}, {"quantity": "the saddle's energy from the gas, in eV", "methods_and_checks": ["Plane-wave PAW DFT on slabs in the DFT code, with no zero-point terms. A learned potential proposed the structures, r²SCAN+rVV10 converged them, and any other method is a single point on those. This sort of step missed our check against measurements. Against 4 measured apparent activation energies, of silanes with silica's OH and of water with Al–CH₃, with zero-point terms added, r²SCAN+rVV10 was off by 0.27 eV on average (31% of their mean size), and too low in 2. On the same structures the error was 0.26 eV (30%) in HSE06-D3(BJ), 0.28 eV (33%) in rev-vdW-DF2, 0.48 eV (56%) in RPBE. Of 5 differences over 0.3 eV between those cases, r²SCAN+rVV10 had the right sign in 3, and was off by 0.45 eV (55%) on average. One reference was measured in supercritical CO₂, and one is our slope through two measured rates. No barrier of a metal precursor, or on a nitride, was checked. As a rough test of energies, one molecule's ligand exchanges in r²SCAN+rVV10 released this share of a whole cycle's measured heat, which includes the film's condensation: 72% for Al₂O₃. RPBE has no dispersion term, so can put a state that dispersion binds, as it does a large adsorbed molecule, far too high. The methods' agreement is therefore also counted without it."], "members": [{"member": "Co", "note": "Its own record lists a doubt. Its path was built on a form of the surface that lies above the prepared one, by 0.40 eV in r²SCAN+rVV10.", "r²SCAN+rVV10": -1.14, "HSE06-D3(BJ)": -0.95, "rev-vdW-DF2": -0.98, "RPBE": -0.23, "ωB97M-V": -0.89}, {"member": "Fe", "r²SCAN+rVV10": -1.15, "HSE06-D3(BJ)": -1.01, "rev-vdW-DF2": -1.02, "RPBE": -0.36, "ωB97M-V": -0.92}, {"member": "Mn", "note": "Its own record lists a doubt.", "r²SCAN+rVV10": -1.02, "HSE06-D3(BJ)": -0.84, "rev-vdW-DF2": -0.82, "RPBE": -0.15, "ωB97M-V": -0.88}, {"member": "Ni", "note": "Its own record lists a doubt. ", "r²SCAN+rVV10": -0.96, "HSE06-D3(BJ)": -0.76, "rev-vdW-DF2": -0.79, "RPBE": -0.33, "ωB97M-V": -0.7}], "agreement": {"margin": 0.03, "all methods but RPBE": {"on_each_member's_sign": {"agree": 4, "disagree": 0}, "on_each_pair's_order": {"agree": 3, "disagree": 0, "too_close_to_tell": 3}}, "all methods": {"on_each_member's_sign": {"agree": 4, "disagree": 0}, "on_each_pair's_order": {"agree": 1, "disagree": 2, "too_close_to_tell": 3}}, "HSE06-D3(BJ) against r²SCAN+rVV10": {"on_each_member's_sign": {"agree": 4, "disagree": 0}, "on_each_pair's_order": {"agree": 5, "disagree": 0, "too_close_to_tell": 1}, "mean_difference": 0.177, "mean_absolute_difference_as_percent_of_the_mean_size": 16.6, "mean_absolute_difference_in_changes_between_members_as_percent_of_their_mean_size": 27.5}, "rev-vdW-DF2 against r²SCAN+rVV10": {"on_each_member's_sign": {"agree": 4, "disagree": 0}, "on_each_pair's_order": {"agree": 4, "disagree": 0, "too_close_to_tell": 2}, "mean_difference": 0.165, "mean_absolute_difference_as_percent_of_the_mean_size": 15.5, "mean_absolute_difference_in_changes_between_members_as_percent_of_their_mean_size": 31.9}, "ωB97M-V against r²SCAN+rVV10": {"on_each_member's_sign": {"agree": 4, "disagree": 0}, "on_each_pair's_order": {"agree": 4, "disagree": 0, "too_close_to_tell": 2}, "mean_difference": 0.22, "mean_absolute_difference_as_percent_of_the_mean_size": 20.6, "mean_absolute_difference_in_changes_between_members_as_percent_of_their_mean_size": 55.1}, "RPBE against r²SCAN+rVV10": {"on_each_member's_sign": {"agree": 4, "disagree": 0}, "on_each_pair's_order": {"agree": 2, "disagree": 2, "too_close_to_tell": 2}, "mean_difference": 0.8, "mean_absolute_difference_as_percent_of_the_mean_size": 74.9, "mean_absolute_difference_in_changes_between_members_as_percent_of_their_mean_size": 133.3}}}, {"quantity": "the adsorption energy, in eV", "methods_and_checks": ["Plane-wave PAW DFT on slabs in the DFT code, with no zero-point terms. A learned potential proposed the structures, r²SCAN+rVV10 converged them, and any other method is a single point on those. This sort of step missed our check against measurements. Against 4 measured apparent activation energies, of silanes with silica's OH and of water with Al–CH₃, with zero-point terms added, r²SCAN+rVV10 was off by 0.27 eV on average (31% of their mean size), and too low in 2. On the same structures the error was 0.26 eV (30%) in HSE06-D3(BJ), 0.28 eV (33%) in rev-vdW-DF2, 0.48 eV (56%) in RPBE. Of 5 differences over 0.3 eV between those cases, r²SCAN+rVV10 had the right sign in 3, and was off by 0.45 eV (55%) on average. One reference was measured in supercritical CO₂, and one is our slope through two measured rates. No barrier of a metal precursor, or on a nitride, was checked. As a rough test of energies, one molecule's ligand exchanges in r²SCAN+rVV10 released this share of a whole cycle's measured heat, which includes the film's condensation: 72% for Al₂O₃. RPBE has no dispersion term, so can put a state that dispersion binds, as it does a large adsorbed molecule, far too high. The methods' agreement is therefore also counted without it."], "members": [{"member": "Co", "note": "Its own record lists a doubt. Its path was built on a form of the surface that lies above the prepared one, by 0.40 eV in r²SCAN+rVV10.", "r²SCAN+rVV10": -1.4, "HSE06-D3(BJ)": -1.27, "rev-vdW-DF2": -1.18, "RPBE": -0.52, "ωB97M-V": -1.32}, {"member": "Fe", "r²SCAN+rVV10": -1.43, "HSE06-D3(BJ)": -1.34, "rev-vdW-DF2": -1.24, "RPBE": -0.6, "ωB97M-V": -1.35}, {"member": "Mn", "note": "Its own record lists a doubt.", "r²SCAN+rVV10": -1.38, "HSE06-D3(BJ)": -1.25, "rev-vdW-DF2": -1.14, "RPBE": -0.42, "ωB97M-V": -1.38}, {"member": "Ni", "note": "Its own record lists a doubt. ", "r²SCAN+rVV10": -1.7, "HSE06-D3(BJ)": -1.32, "rev-vdW-DF2": -2.05, "RPBE": -0.86, "ωB97M-V": -1.41}], "agreement": {"margin": 0.03, "all methods but RPBE": {"on_each_member's_sign": {"agree": 4, "disagree": 0}, "on_each_pair's_order": {"agree": 1, "disagree": 1, "too_close_to_tell": 4}}, "all methods": {"on_each_member's_sign": {"agree": 4, "disagree": 0}, "on_each_pair's_order": {"agree": 1, "disagree": 1, "too_close_to_tell": 4}}, "HSE06-D3(BJ) against r²SCAN+rVV10": {"on_each_member's_sign": {"agree": 4, "disagree": 0}, "on_each_pair's_order": {"agree": 3, "disagree": 0, "too_close_to_tell": 3}, "mean_difference": 0.182, "mean_absolute_difference_as_percent_of_the_mean_size": 12.4, "mean_absolute_difference_in_changes_between_members_as_percent_of_their_mean_size": 87.9}, "rev-vdW-DF2 against r²SCAN+rVV10": {"on_each_member's_sign": {"agree": 4, "disagree": 0}, "on_each_pair's_order": {"agree": 4, "disagree": 0, "too_close_to_tell": 2}, "mean_difference": 0.075, "mean_absolute_difference_as_percent_of_the_mean_size": 16.9, "mean_absolute_difference_in_changes_between_members_as_percent_of_their_mean_size": 181.8}, "ωB97M-V against r²SCAN+rVV10": {"on_each_member's_sign": {"agree": 4, "disagree": 0}, "on_each_pair's_order": {"agree": 2, "disagree": 0, "too_close_to_tell": 4}, "mean_difference": 0.112, "mean_absolute_difference_as_percent_of_the_mean_size": 7.6, "mean_absolute_difference_in_changes_between_members_as_percent_of_their_mean_size": 87.9}, "RPBE against r²SCAN+rVV10": {"on_each_member's_sign": {"agree": 4, "disagree": 0}, "on_each_pair's_order": {"agree": 4, "disagree": 0, "too_close_to_tell": 2}, "mean_difference": 0.877, "mean_absolute_difference_as_percent_of_the_mean_size": 59.4, "mean_absolute_difference_in_changes_between_members_as_percent_of_their_mean_size": 43.4}}}, {"quantity": "the reaction energy, in eV"}]}